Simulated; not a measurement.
{"formula": "Gd2O2(CN2)", "space_group": "P-3m1", "property": "magnetocrystalline anisotropy and orbital moments", "method": {"name": "r²SCAN with spin–orbit coupling, in the projected form, by second variation, and then self-consistently", "program": "dft", "known_error": "On insulators of Gd and Eu in our tests, the results that passed our checks missed the measured anisotropy by up to 0.4 meV for each such atom. r²SCAN has no unique form for spins that can tilt. On 60 random magnets with small cells, in the DFT code but with older PAW data and coarser k-meshes, the spin–orbit part in its multicollinear form, which we trust less, differed from the projected form's by a median of 21%, and had the other sign for 6."}, "notes": ["These values belong to the calculated collinear order, which may well not be the real one, and another order would have others.", "A half-filled f shell has next to no orbital moment, so its own anisotropy is small. In our tests on gadolinium and on compounds of it and of europium, the results that passed our checks missed the measured anisotropy by up to 0.4 meV for each such atom in insulators, in r²SCAN, and by up to 1.8 in metals, in PBEsol.", "The anisotropy is for 0 K, and includes the dipolar energy. We haven't tested the orbital moments against measurements.", "The remaining notes are on the crystal's structure and ground state.", "The gap in r²SCAN is typically 20 to 30% too narrow, by our tests.", "r²SCAN can choose the wrong magnetic order, or give one to a crystal that really has none."], "values": {"anisotropy_constant_MJ_per_m3": 0.18, "anisotropy_energy_meV_per_magnetic_atom": 0.058, "easy_axis": "a", "hard_axis": "[0.50 1 −0.19]", "direction_is_clear_of_the_known_error": false, "orbital_moments_μB": {"spins along a": {"Gd": 0.015}, "spins along [0.50 1 0.83]": {"Gd": 0.015}}}, "structure": {"cell": {"a": 3.778, "c": 8.227}, "sites": [["Gd", "2d", "1/3", "2/3", 0.3211], ["C", "1a", 0, 0, 0], ["O", "2d", "1/3", "2/3", 0.6028], ["N", "2c", 0, 0, 0.1492]], "relaxed_in": "r²SCAN", "starting_structure": "a calculated one from the Materials Project"}, "ground_state": {"method": "r²SCAN", "program": "dft", "energy_above_hull_meV_per_atom": 0, "magnetic_order": "antiferromagnetic"}, "notes_on_the_results": {"notes": ["In the calculated order, spins are opposed in 2/3 of the Gd–Gd pairs at 3.66 Å and in 2/3 at 3.78 Å. The real crystal's pattern can be another.", "Spin–orbit coupling is added to the collinear state by second variation, and then self-consistently. In r²SCAN the spin moments within atomic spheres are Gd ±6.85 μB. Without spin–orbit coupling, and on a rough k-mesh, the gap is about 4.1 eV. With the coupling, the narrowest in the self-consistent runs is 4.06 eV.", "The easiest direction comes out as a. Spins along [0.50 1 0.83] cost 0.058 meV per magnetic atom more, and along [0.50 1 −0.19], the hardest, 0.224. The barrier between the first two is K = 0.183 MJ/m³. K is less than semilocal functionals can miss by for half-filled f shells, so which direction is easier isn't settled. The order has less symmetry than the crystal, and this is for the domain whose spins are reversed by the shortest step along [110] and kept by that along a.", "In meV per magnetic atom, the energy along [0.50 1 0.83] less that along a is made of +0.0261 from spin–orbit coupling in second variation, +0.0005 from making it self-consistent and +0.0315 from the dipolar fields between the atoms (without a sample's shape). Half the change in each element's spin–orbit energy is Gd +0.0340, C −0.0006, O −0.0003, N −0.0022. That splits what two elements cause together equally between them, and would add up to the first part if second order were exact.", "Orbital moments are means over a site's atoms, projected on orthogonalised (Löwdin) atomic orbitals, in second variation, and positive where parallel to the atom's spin.", "The dipolar part is summed over the spin density of the run without spin–orbit coupling. It leaves out each atom's field on itself, taking an atom to be all the points that lie nearest to it. With touching spheres as the atoms, it would be +0.0300 meV per magnetic atom, in place of +0.0315.", "In its projected form, r²SCAN sees the spin density only along the direction that is being tested, so a tilt of the spins away from that direction has no exchange field.", "The finest k-mesh has 384 points, with a smearing of 0.05 eV. The directions are compared by their free energies at that smearing. The PAW data and the cutoff, of 594 eV, are the defaults of the DFT code."]}, "run_times": {"this_property": ["r²SCAN single point (14 atoms, 48 k-points, spin-polarised): 13 s on 16 vCPUs (Intel Xeon).", "NumPy and SciPy, dipolar sum over the spin density: 6 s on 16 vCPUs (Intel Xeon).", "r²SCAN single point with force-theorem magnetic anisotropy, continued from the converged state, 2 runs (14 atoms, 48 k-points, spin-polarised): 31 s and 82 s (384-point k-mesh for the non-self-consistent bands) on 16 vCPUs (Intel Xeon).", "r²SCAN+SOC single point, 4 runs (14 atoms, 384 k-points, non-collinear): 1.9 to 2.3 min each on 16 vCPUs (Intel Xeon), summing to 8.4 min.", "Together these used 2.8 vCPU-hours."]}}